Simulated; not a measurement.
{"formula": "Au3Zn5", "space_group": "Cmmm", "property": "relaxed structure and formation energy", "method": {"name": "r²SCAN", "program": "dft", "known_error": "On alloys and other crystals with few anions or none in our tests, it missed measured formation enthalpies by 0.05 eV per atom and volumes by 1.5% on average. Its competing phases and elements may have used any of our builds. Put on one zero, their energies agreed within 0.13 meV per atom in nine of ten, but about one magnetic run in fifty ended in another state."}, "notes": ["A learned potential took the relaxation's first steps, and DFT finished it. No distortion of lower symmetry was looked for, except any that an order of spins or orbitals brings, so the crystal may be unstable against one.", "The values with spin–orbit coupling rest on a further run, with no atom moved. All the others leave it out.", "The hull is built from a list of measured and predicted phases of these elements, in the same method. Most of those were relaxed by a learned potential and then loosely by DFT, which in a few left the potential's cell as it was.", "In our tests the cohesive energies of 22 transition metals missed by 0.4 eV per atom on average, and a compound carries its elements' errors in proportion.", "The states at the Fermi level are averaged over about 0.1 eV.", "A label such as Au1 counts that element's sites, in the structure's order.", "The formation energy is relative to fcc Au and hcp Zn."], "structure": {"cell": {"a": 7.338, "b": 8.195, "c": 4.077}, "sites": [["Au", "2a", 0, 0, 0], ["Au", "4j", 0, 0.2725, 0.5], ["Zn", "2b", 0.5, 0, 0], ["Zn", "4e", 0.25, 0.25, 0], ["Zn", "4h", 0.2359, 0, 0.5]], "relaxed_in": "r²SCAN", "before_relaxation": {"source": "a calculated one from the Alexandria database", "space_group": "Cmmm", "cell": {"a": 7.334, "b": 8.564, "c": 4.078}, "sites": [["Au", "2a", 0, 0, 0], ["Au", "4j", 0, 0.2752, 0.5], ["Zn", "2b", 0.5, 0, 0], ["Zn", "4e", 0.25, 0.25, 0], ["Zn", "4h", 0.2369, 0, 0.5]]}}, "values": {"formation_energy_eV_per_atom": -0.17, "energy_above_hull_meV_per_atom": 35, "cohesive_energy_eV_per_atom": 2.37, "band_gap_eV": 0.0, "states_at_fermi_level_per_eV_per_atom": 0.23, "unenhanced_sommerfeld_coefficient_mJ_per_K2_per_mol_of_atoms": 0.55, "density_g_per_cm3": 12.43, "volume_Å3_per_atom": 15.33, "magnetic_order": "none", "formation_energy_with_spin_orbit_eV_per_atom": -0.18, "band_gap_with_spin_orbit_eV": 0.0, "states_at_fermi_level_with_spin_orbit_per_eV_per_atom": 0.24, "dimensions_of_bonding": 3, "is_polar": false, "nearest_neighbours_Å": {"Au–Zn": 2.67, "Zn–Zn": 2.75}, "neighbours": {"Au1": "8 Zn (4 at 2.67 and 4 at 2.75 Å) and 4 Au at 3.02 Å [cuboctahedron]", "Au2": "10 Zn at 2.69 to 2.83 Å and 2 Au at 3.02 Å [cuboctahedron]", "Zn1": "8 Zn (4 at 2.75 and 4 at 2.81 Å) and 4 Au at 2.76 Å [cuboctahedron]", "Zn2": "6 Au at 2.75 Å and 6 Zn (2 at 2.75 and 4 at 2.89 Å) [cuboctahedron]", "Zn3": "6 Au (2 at 2.67, 2 at 2.69 and 2 at 2.83 Å) and 6 Zn (2 at 2.81 and 4 at 2.89 Å) [cuboctahedron]"}, "lowest_mixture_of_other_formulas": [{"formula": "Au2Zn3", "space_group": "Cmcm", "share_of_atoms": 0.833, "formation_energy_eV_per_atom": -0.211, "structure_is_from": "Alexandria"}, {"formula": "AuZn3", "space_group": "Pm-3n", "share_of_atoms": 0.167, "formation_energy_eV_per_atom": -0.18, "structure_is_from": "the Materials Project"}], "energy_above_that_mixture_meV_per_atom": 35}, "notes_on_the_results": {"notes": ["Another structure of this formula, one built by analogy with a form of Au₃Cd₅, in space group I4/mcm, lies 11 meV per atom below the crystal. That structure has a formation energy of −0.182 eV per atom and 15.9 Å³ per atom, and is listed with 16 atoms in its primitive cell. On its own mesh of k-points, that structure's gap is zero in r²SCAN.", "No lower state came from starting with parallel spins."]}, "run_times": {"relaxation_and_ground_state": ["The learned potential PET-MAD, first guess at the structure, which DFT may not use (8 atoms): 13 s on 4 vCPUs (Intel Xeon).", "r²SCAN single point, 5 runs (8 atoms): from 9 s (250 k-points, light settings) to 29 s (800 k-points) on 4 vCPUs (Intel Xeon), summing to 85 s.", "r²SCAN relaxation, 2 runs (8 atoms): 11 s (336 k-points, 7 steps) and 24 s (800 k-points, 6 steps) on 16 vCPUs (Intel Xeon).", "r²SCAN single point with band energies (8 atoms, 360 k-points, bands at 297 k-points): 12 s on 16 vCPUs (Intel Xeon).", "r²SCAN single point with density of states (8 atoms, 192 k-points, 1,536-point k-mesh for the density of states): 8 s on 16 vCPUs (Intel Xeon).", "r²SCAN+SOC single point with density of states (8 atoms, 192 k-points, 1,536-point k-mesh for the density of states): 34 s on 16 vCPUs (Intel Xeon).", "Together these used 30 vCPU-minutes."]}}